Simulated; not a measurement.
{"formula": "Cd(H2PO2)2", "space_group": "C2/c", "property": "relaxed structure and formation energy", "method": {"name": "r²SCAN+rVV10", "program": "dft", "known_error": "On layered crystals in our tests, it missed measured formation enthalpies by 0.08 eV per atom and volumes by 1.9% on average. Its competing phases and elements may have used one too. Put on one zero, their energies agreed within 0.13 meV per atom in nine of ten, but about one magnetic run in fifty ended in another state."}, "notes": ["The hull is built from a list of measured and predicted phases of these elements, in the same method. Most of those were relaxed by a learned potential and then loosely by DFT, which in a few left the potential's cell as it was.", "The formation energy leaves out zero-point energy, which matters with so much hydrogen.", "A label such as H1 counts that element's sites, in the structure's order.", "The formation energy is relative to hcp Cd, H₂ molecules, black P (measured enthalpies usually start from red P or else from white P, which lies higher) and O₂ molecules.", "Our list of phases has no other structure of this formula, so none was compared.", "The gap in r²SCAN+rVV10 is typically 20 to 30% too narrow, by our tests."], "structure": {"cell": {"a": 15.118, "b": 5.468, "c": 6.397, "beta": 103.09}, "sites": [["Cd", "4e", 0, 0.1759, 0.25], ["H", "8f", 0.1706, 0.2114, 0.9423], ["H", "8f", 0.2215, 0.3005, 0.6512], ["P", "8f", 0.1427, 0.3095, 0.734], ["O", "8f", 0.0727, 0.1322, 0.6077], ["O", "8f", 0.1153, 0.4272, 0.246]], "relaxed_in": "r²SCAN+rVV10", "before_relaxation": {"source": "a measured one from the Crystallography Open Database", "space_group": "C2/c", "cell": {"a": 15.156, "b": 5.469, "c": 6.552, "beta": 102.49}, "sites": [["Cd", "4e", 0, 0.168, 0.25], ["H", "8f", 0.167, 0.216, 0.904], ["H", "8f", 0.201, 0.308, 0.596], ["P", "8f", 0.1391, 0.3166, 0.7216], ["O", "8f", 0.071, 0.1379, 0.6026], ["O", "8f", 0.1118, 0.4237, 0.2296]]}}, "values": {"formation_energy_eV_per_atom": -1.196, "energy_above_hull_meV_per_atom": 50, "cohesive_energy_eV_per_atom": 3.85, "band_gap_eV": 5.21, "gap_is_direct": false, "least_direct_gap_eV": 5.31, "density_g_per_cm3": 3.13, "volume_Å3_per_atom": 11.7, "magnetic_order": "none", "dimensions_of_bonding": 2, "is_polar": false, "nearest_neighbours_Å": {"H–P": 1.41, "P–O": 1.5, "Cd–O": 2.22}, "neighbours": {"Cd": "6 O (2 at 2.22, 2 at 2.31 and 2 at 2.32 Å)", "H1": "1 P at 1.41 Å", "H2": "1 P at 1.41 Å", "P": "2 H at 1.41 Å and 2 O at 1.50 and 1.52 Å (O–P–O 118°)", "O1": "1 P at 1.52 Å and 2 Cd at 2.31 and 2.32 Å", "O2": "1 P at 1.50 Å and 1 Cd at 2.22 Å (P–O–Cd 145°)"}, "shortest_distances_of_other_pairs_Å": {"Cd–Cd": 3.73}, "lowest_mixture_of_other_formulas": [{"formula": "Cd2P2O7", "space_group": "P-1", "share_of_atoms": 0.462, "formation_energy_eV_per_atom": -2.173, "structure_is_from": "the Materials Project"}, {"formula": "PH3", "space_group": "Pnma", "share_of_atoms": 0.336, "formation_energy_eV_per_atom": -0.027, "structure_is_from": "our own calculations"}, {"formula": "Cd(H2PO4)2·2H2O", "space_group": "P2_1/c", "share_of_atoms": 0.147, "formation_energy_eV_per_atom": -1.591, "structure_is_from": "the Materials Project"}, {"formula": "H2", "space_group": "I4/mmm", "share_of_atoms": 0.056, "formation_energy_eV_per_atom": -0.004, "structure_is_from": "the Materials Project"}], "energy_above_that_mixture_meV_per_atom": 50}, "measured": ["Measured at an unlisted temperature: a = 15.156 Å, b = 5.469 Å, c = 6.552 Å and β = 102.49° (Naumov et al., Acta Crystallographica E, 2005; COD 2207381). The relaxed volume is 2.9% smaller. In the measured cell, the relaxed fractional coordinates put every atom but H within 0.12 Å of its measured place, and every H within 0.43 Å. A measured place of H is often rough, above all where it was found with X-rays, which hardly see H and put it too near the atom that it is bonded to.", "Measured: volume 12.05 Å³/atom (293 K, diffraction)."], "notes_on_the_results": {"notes": ["DFT reaches this structure both by itself and after a learned potential has taken the relaxation's first steps. No distortion of lower symmetry was looked for, except any that an order of spins or orbitals brings, so the crystal may be unstable against one.", "Through its 6 O, Cd shares edges with 2 Cd, and corners with 6 P. Through its 2 H and 2 O, P shares corners with 3 Cd.", "The strongest bonds, judged by their lengths, form layers, and the shortest contact between those is H–H at 2.35 Å. Between atoms other than H it is P–O at 3.85 Å.", "No moments survive from a start with parallel spins.", "The band gap is indirect, from a point near k = (1.01, 0.4, −0.36) to a point near k = (0.66, 0.06, −0.11). The least direct gap lies at a point near k = (0.85, 0.26, −0.19). Here k is in the reciprocal axes of the conventional cell."]}, "run_times": {"relaxation_and_ground_state": ["r²SCAN+rVV10 single point, 2 runs (22 atoms, 36 k-points, spin-polarised): 7 s each on 16 vCPUs (AMD EPYC).", "r²SCAN+rVV10 relaxation, 4 runs (22 atoms): from 10 s (30 k-points, 5 steps) to 25 s (36 k-points, 12 steps) on 16 vCPUs (AMD EPYC), summing to 58 s.", "r²SCAN+rVV10 single point with band energies, 3 runs (22 atoms, 48 k-points): from 7 s (bands at 53 k-points) to 11 s (bands at 106 k-points) on 16 vCPUs (AMD EPYC), summing to 27 s.", "Together these used 26 vCPU-minutes."]}}